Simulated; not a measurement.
{"formula": "Tm6Co2Ga", "space_group": "Immm", "property": "orbital make-up of the electronic states", "method": {"name": "r²SCAN, with Löwdin's projections of the states", "program": "our DFT code", "known_error": "In our tests on 61 crystals, our DFT code and VASP agreed within 0.05 eV on a centre and 1 point on a share nine times in ten, but another choice of orbitals often changes a share by 10 to 60% of itself, and typically moves a centre by 0.1 eV, or by 0.3 for an early metal's d and 0.7 for a metal's p."}, "notes": ["Our DFT code projects the states on free atoms' orbitals, made orthogonal by Löwdin's method, and our own script averages over energy, so counts and shares are approximate.", "A shell's centre is the mean energy of the middle 80% of its filled states, over all its element's atoms, and its marks are the means around their 10% and 90% points. Its count includes its share of the bonds, so a formally empty shell has one too.", "Energies are from the Fermi level, and states are counted down to −12 eV, or −17 for Tm 5d, Ga 4s and Ga 4p. A shell may have gaps between its marks, so its centre is a mean and needn't be a level. Weight in a distant band can pull a mark far out, and the centre too.", "Densities of states are of both spins, and are converged to about 5%, except beside narrow peaks and in dips. Those at the Fermi level are averaged over about 0.1 eV, so beside a steep edge they take in its tail.", "The rest of the states lies in shells that aren't named, such as most elements' outer s, or in no orbital, as between the atoms. Most metals' empty p shells aren't projected on, so their neighbours' counts and shares take in part of that weight.", "The d shell of Tm is wide enough to take in part of the neighbours' states, so its weight in the filled states and at the Fermi level can be too high.", "The remaining notes are on the crystal's structure and ground state.", "Tm is calculated as trivalent, with its 4f electrons held in the core, so their moment and levels are left out. Its PAW file is pslibrary's, regenerated with an added f projector that was set by agreement with VASP.", "r²SCAN puts the magnetic metals Cr, Fe and Co too low in energy beside many of their compounds, so one that has been made can seem unstable, most of all where that element is among its competing phases."], "caution": "The crystal's structure or ground state is in some doubt; see the notes after the results.", "values": {"filled_shells": {"Tm 5d": {"electrons_per_atom": 2.1, "centre_eV": -1.61, "lower_mark_eV": -3.6, "upper_mark_eV": -0.3}, "Co 3d": {"electrons_per_atom": 8.0, "centre_eV": -1.63, "lower_mark_eV": -2.6, "upper_mark_eV": -0.7}, "Ga 4s": {"electrons_per_atom": 1.2, "centre_eV": -6.3, "lower_mark_eV": -7.1, "upper_mark_eV": -3.5}, "Ga 4p": {"electrons_per_atom": 2.6, "centre_eV": -1.83, "lower_mark_eV": -3.8, "upper_mark_eV": -0.5}}, "states_at_the_fermi_level_per_eV_per_atom": 0.63, "mean_states_per_eV_per_atom_in_ranges_from_the_fermi_level": {"−1.5 to 0 eV": 1.17, "−0.3 to 0 eV": 0.82, "0 to 0.3 eV": 0.56, "0 to 1.5 eV": 0.85}, "shares_at_the_fermi_level_percent": {"Tm 5d": 63, "Co 3d": 18, "Ga 4p": 4, "the rest": 14}, "states_at_the_fermi_level_per_eV_per_atom_of_its_element": {"Tm 5d": 0.6, "Co 3d": 0.53, "Ga 4s": 0.023, "Ga 4p": 0.24}}, "structure": {"cell": {"a": 9.055, "b": 9.369, "c": 9.61}, "sites": [["Tm", "8l", 0, 0.3025, 0.2389], ["Tm", "8m", 0.1886, 0, 0.1726], ["Tm", "8n", 0.2803, 0.3196, 0], ["Co", "4g", 0, 0.1609, 0], ["Co", "4i", 0, 0, 0.3855], ["Ga", "2b", 0, 0.5, 0.5], ["Ga", "2d", 0.5, 0, 0.5]], "relaxed_in": "r²SCAN", "starting_structure": "a calculated one from the Materials Project"}, "ground_state": {"method": "r²SCAN", "program": "our DFT code", "energy_above_hull_meV_per_atom": 10, "magnetic_order_without_4f_moments": "antiferromagnetic"}, "notes_on_the_results": {"notes": ["Within 1.5 eV of the Fermi level the density of states, per eV and atom and averaged over about 0.1 eV, is highest (1.88) at −1.30 eV. It stays above half of that from −2.43 to −0.53 eV, which reaches beyond those 1.5 eV. Within 1.5 eV of the Fermi level it is lowest (0.54) at +0.65 eV.", "The remaining notes are on the crystal's structure and ground state.", "DFT often gives a metal weak moments, outside its 4f shells, that the real one lacks, so this one's may not be real."]}, "run_times": {"this_property": ["Our DFT code, r²SCAN single point with density of states (36 atoms, 4×4×4 k-mesh, 392-point k-mesh for the density of states, spin-polarised): 7.3 min on 16 vCPUs (AMD EPYC)."]}}